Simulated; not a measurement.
{"formula": "Ca2Zn3Al5", "space_group": "Ibam", "property": "plasma frequency and Fermi velocity", "method": {"name": "r²SCAN", "program": "The DFT code and BoltzTraP2 26.3.1", "known_error": "In our tests on 28 metals, its plasma frequencies missed the measured ones by 13% in the median and were mostly too high, most of all in the magnets Fe and FeSn, at 1.7 and 2.6 times the measured."}, "notes": ["BoltzTraP2 interpolated the bands from 13200 irreducible k-points. The sums over the Fermi surface are at 300 K, without spin–orbit coupling. The plasma frequency is Drude's, unscreened. All electrons are taken to have one mean free path λ, which isn't calculated. Correlations that make electrons heavier are left out."], "values": {"plasma_frequency_eV": 4.69, "rms_fermi_velocity_1e5_m_per_s": 7.54, "resistivity_times_mean_free_path_1e-16_ohm_m2": 18.4, "lowest_plasma_frequency_eV": 3.62, "highest_plasma_frequency_eV": 5.28, "resistivity_times_mean_free_path_along_best_axis_1e-16_ohm_m2": 15.8, "resistivity_times_mean_free_path_along_worst_axis_1e-16_ohm_m2": 25.6}, "structure": {"cell": {"a": 11.343, "b": 11.718, "c": 5.854}, "sites": [["Ca", "8j", 0.2506, 0.127, 0], ["Zn", "4a", 0, 0, 0.25], ["Zn", "8j", 0.1406, 0.3767, 0], ["Al", "4b", 0.5, 0, 0.25], ["Al", "8g", 0, 0.2533, 0.25], ["Al", "8j", 0.1394, 0.8792, 0]], "relaxed_in": "r²SCAN", "starting_structure": "a calculated one from the Alexandria database"}, "ground_state": {"method": "r²SCAN", "program": "dft", "energy_above_hull_meV_per_atom": 18, "magnetic_order": "none"}, "notes_on_the_results": {"notes": ["The plasma frequency is 5.28 eV along b, 4.99 along c and 3.62 along a, with a root mean square of 4.69. On their own k-mesh, these sums have 0.29 states per eV and atom at the Fermi level.", "The resistivity times λ is 15.8 × 10⁻¹⁶ Ω m² along b, 16.4 along c and 25.6 along a, with a harmonic mean of 18.4."]}, "run_times": {"this_property": ["r²SCAN single point with band energies, 23 runs (20 atoms, 144 k-points): from 13 s (bands at 44 k-points) to 3.4 min (bands at 1,650 k-points) on 16 vCPUs, summing to 28 min.", "BoltzTraP2, band interpolation and Boltzmann transport, 5 runs (20 atoms): from 5 s (8 bands, 44 irreducible k-points) to 25 s (8 bands, 1,781 irreducible k-points) on 4 vCPUs (AMD EPYC), summing to 51 s.", "BoltzTraP2, band interpolation and Boltzmann transport, 2 runs (20 atoms, 8 bands): 2.4 min (4,721 irreducible k-points) and 14 min (13,200 irreducible k-points) on 32 vCPUs.", "Together these used 16 vCPU-hours."]}}